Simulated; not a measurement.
{"formula": "CsLaFeZr6Cl18", "space_group": "P-31c", "property": "orbital make-up of the electronic states", "method": {"name": "r²SCAN+rVV10, with Löwdin's projections of the states", "program": "our DFT code", "known_error": "In our tests on 61 crystals, our DFT code and VASP agreed within 0.05 eV on a centre and 1 point on a share nine times in ten, but another choice of orbitals often changes a share by 10 to 60% of itself, and typically moves a centre by 0.1 eV, or by 0.3 for an early metal's d and 0.7 for a metal's p."}, "notes": ["Our DFT code projects the states on free atoms' orbitals, made orthogonal by Löwdin's method, and our own script averages over energy, so counts and shares are approximate.", "A shell's centre is the mean energy of the middle 80% of its filled states, over all its element's atoms, and its marks are the means around their 10% and 90% points. Its count includes its share of the bonds, so a formally empty shell has one too.", "Energies are from the valence-band top, and states are counted down to −12 eV, or −17 for Cs 5p, La 5d, Zr 4d and Cl 3p. A shell may have gaps between its marks, so its centre is a mean and needn't be a level. Weight in a distant band can pull a mark far out, and the centre too.", "The shares of the highest filled and the lowest empty state are means over any states that are degenerate with them. Those within 0.3 eV can differ, since a flatter band nearby can outweigh that state.", "The rest of the states lies in shells that aren't named, such as most elements' outer s, or in no orbital, as between the atoms. Most metals' empty p shells aren't projected on, so their neighbours' counts and shares take in part of that weight.", "The empty d shell of Cs isn't projected on, so the other atoms' shares take in part of that weight.", "The d shell of La is wide enough to take in part of the neighbours' states, so its weight in the filled states can be too high.", "The f shell of La is empty in the free atom, so its count is mixed in from other states, and its weight in the filled states depends much on the projection.", "r²SCAN puts the empty f levels of La too low, so their share of the lowest empty states can be too high.", "These states are calculated without spin–orbit coupling, which would split Cs 5p.", "The remaining notes are on the crystal's structure and ground state.", "The gap of a halide in r²SCAN+rVV10 is typically 25 to 35% too narrow, by our tests."], "structure": {"cell": {"a": 9.595, "c": 18.286}, "sites": [["Cs", "2c", "1/3", "2/3", 0.25], ["La", "2d", "2/3", "1/3", 0.25], ["Fe", "2b", 0, 0, 0], ["Zr", "12i", 0.0412, 0.2228, 0.5758], ["Cl", "12i", 0.0428, 0.2359, 0.3382], ["Cl", "12i", 0.0715, 0.4604, 0.6621], ["Cl", "12i", 0.1501, 0.4282, 0.0005]], "relaxed_in": "r²SCAN+rVV10", "starting_structure": "a measured one from the Crystallography Open Database"}, "values": {"filled_shells": {"Cs 5p": {"electrons_per_atom": 6.0, "centre_eV": -8.62, "lower_mark_eV": -8.6, "upper_mark_eV": -8.6}, "La 5d": {"electrons_per_atom": 1.5, "centre_eV": null, "lower_mark_eV": null, "upper_mark_eV": -3.1}, "La 4f": {"electrons_per_atom": 0.2, "centre_eV": -3.45, "lower_mark_eV": -4.6, "upper_mark_eV": -2.0}, "Fe 3d": {"electrons_per_atom": 6.8, "centre_eV": -1.53, "lower_mark_eV": -2.1, "upper_mark_eV": -1.3}, "Zr 4d": {"electrons_per_atom": 2.7, "centre_eV": null, "lower_mark_eV": null, "upper_mark_eV": 0.0}, "Cl 3p": {"electrons_per_atom": 5.4, "centre_eV": -4.03, "lower_mark_eV": -5.2, "upper_mark_eV": -2.9}}, "shares_within_0.3_eV_of_the_valence_band_top_percent": {"Zr 4d": 76, "Cl 3p": 10, "the rest": 12}, "shares_within_0.3_eV_of_the_conduction_band_bottom_percent": {"Zr 4d": 62, "Fe 3d": 20, "Cl 3p": 11, "La 4f": 3, "La 5d": 1, "the rest": 4}, "shares_of_the_highest_filled_state_percent": {"Zr 4d": 76, "Cl 3p": 11, "the rest": 12}, "shares_of_the_lowest_empty_state_percent": {"Zr 4d": 70, "Cl 3p": 21, "the rest": 9}}, "ground_state": {"method": "r²SCAN+rVV10", "program": "our DFT code", "energy_above_hull_meV_per_atom": 0, "magnetic_order": "none"}, "notes_on_the_results": {"notes": ["Part of La 5d lies far down, among the s bands, which pull its lower mark down to −15.9 eV, and can pull its centre too, which comes out at −5.83 eV, so neither is given as a value.", "Part of Zr 4d lies far down, among the s bands, which pull its lower mark down to −8.9 eV, and can pull its centre too, which comes out at −2.91 eV, so neither is given as a value.", "The highest energy at which Cs 5p holds most of the states is −8.60 eV, and the next band begins 2.95 eV above that."]}, "run_times": {"this_property": ["Our DFT code, r²SCAN+rVV10 single point with density of states (54 atoms, 3×3×3 k-mesh, 147-point k-mesh for the density of states): 2.7 min on 16 vCPUs (AMD EPYC)."]}}